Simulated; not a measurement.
{"formula": "GaAlN2", "space_group": "P-4m2", "property": "thermal expansion", "method": {"name": "the quasi-harmonic approximation to first order (Grüneisen's relation), by finite displacements in r²SCAN", "program": "The DFT code for the forces and stresses, with our own scripts for the phonons and their sums", "known_error": "In our test of r²SCAN on 31 insulators without moments, mostly simple and all bonded in three dimensions, the mean coefficient near 300 K was typically 9% from the measured one, and nine in ten were within 20%, while the seven whose axes were compared, all uniaxial, were typically 1 × 10⁻⁶/K off along an axis and 4 at worst, which a crystal that expands more may exceed."}, "notes": ["The phonons are frozen waves at 8 special wavevectors, in supercells of up to 24 atoms, with the crystal pulled and pushed by up to 0.8%.", "The modes and the stiffness are kept as at 0 K, so above 300 K a real crystal's coefficient usually rises further than these do.", "The full quasi-harmonic approximation, which lets the crystal soften as it swells and here, as a simplification, takes each frequency as a straight line in the strain, tends to overshoot in insulators.", "The listed modes are at the volume of 0 K, and their Grüneisen parameters are for pressure from all sides. A single mode's is less sure than a group's, above all at a low frequency.", "Left out are defects, melting and other changes of phase, and any anharmonicity beyond the modes' shift with strain.", "A mean coefficient is over the directions, and at one temperature unless a range is named. The bulk moduli are Reuss's bound. Those at 0 and 300 K are the static lattice's at those temperatures' volumes, so they have only the softening that comes from swelling. The modes are grouped by frequency, and their Grüneisen parameters are weighted by heat capacity. Those, the thermal pressures and any compliances are at the volume of 0 K with zero-point motion, and the mean coefficient is the thermal pressure over three times the modulus there.", "Wavevectors q are in the reciprocal axes of the conventional cell.", "The remaining notes are on the crystal's structure and ground state.", "The gap in r²SCAN is typically 20 to 30% too narrow, by our tests."], "caution": "Some of these results are doubtful; see the notes after them.", "values": {"mean_linear_expansion_at_300_K_1e-6_per_K": 3.4, "expansion_by_axis_at_300_K_1e-6_per_K": {"a": 3.4, "b": 3.4, "c": 3.5}, "thermal_pressure_by_axis_at_300_K_MPa_per_K": {"a": 2.0, "b": 2.0, "c": 2.0}, "compliances_at_0_K_per_TPa": {"S11 + S12": 3.53, "S13": -1.88, "S33": 5.48}, "mean_linear_expansion_by_temperature_1e-6_per_K": {"100 K": null, "200 K": 2.0, "300 K": 3.4, "400 K": 4.3, "500 K": 4.9, "700 K": 5.4, "1000 K": 5.8, "1300 K": 5.9}, "mean_linear_expansion_from_300_to_1000_K_1e-6_per_K": 5.1, "fully_quasi_harmonic_expansion_at_300_K_1e-6_per_K": 3.4, "mean_gruneisen_parameter_at_300_K": 0.82, "mean_frequency_by_third_of_the_modes_cm-1": {"lowest": 214, "middle": 508, "highest": 695}, "gruneisen_parameter_by_third_of_the_modes": {"lowest": 0.4, "middle": 1.1, "highest": 1.4}, "part_of_mean_expansion_by_third_of_the_modes_1e-6_per_K": {"lowest": 0.7, "middle": 1.5, "highest": 1.2}, "thermal_pressure_at_300_K_MPa_per_K": 2.0, "zero_point_swelling_percent_of_volume": 0.75, "volume_at_300_K_Å3_per_atom": 10.99, "density_at_300_K_g_per_cm3": 4.71, "static_bulk_modulus_GPa": 204, "bulk_modulus_at_0_K_GPa": 199, "bulk_modulus_at_300_K_GPa": 198, "heat_capacity_at_constant_pressure_at_300_K_J_per_K_mol_atoms": 16.4, "specific_heat_at_300_K_J_per_g_K": 0.525, "calculated_wavevectors": [{"at": "q = (1/6, 0, 1/6)", "percent_of_zone": 14.8, "modes_as_cm-1_and_gruneisen_parameter": [[93, 0.0], [93, 0.0], [188, 1.05], [255, 0.21], [311, 0.63], [420, 1.03], [574, 1.44], [600, 1.39], [656, 1.49], [665, 1.59], [706, 1.18], [809, 1.13]]}, {"at": "q = (1/6, 0, 1/2)", "percent_of_zone": 7.4, "modes_as_cm-1_and_gruneisen_parameter": [[155, 0.2], [174, 0.42], [196, 0.56], [235, 0.21], [331, 0.8], [368, 1.14], [575, 1.47], [590, 1.42], [656, 1.54], [665, 1.56], [736, 1.13], [791, 1.12]]}, {"at": "q = (1/2, 0, 1/6)", "percent_of_zone": 7.4, "modes_as_cm-1_and_gruneisen_parameter": [[153, 0.0], [209, 0.58], [236, -0.2], [248, 0.69], [391, 0.87], [457, 1.08], [563, 1.55], [643, 1.34], [647, 1.48], [656, 1.61], [714, 1.15], [736, 1.25]]}, {"at": "R", "percent_of_zone": 3.7, "modes_as_cm-1_and_gruneisen_parameter": [[146, -0.2], [159, -0.3], [186, -0.12], [226, -0.28], [427, 0.93], [491, 1.03], [561, 1.55], [611, 1.44], [628, 1.52], [657, 1.6], [704, 1.28], [721, 1.17]]}, {"at": "q = (1/3, 1/6, 1/6)", "percent_of_zone": 29.6, "modes_as_cm-1_and_gruneisen_parameter": [[173, 0.29], [182, 0.43], [235, 0.65], [313, 0.47], [378, 0.81], [427, 1.02], [588, 1.46], [622, 1.47], [652, 1.42], [666, 1.49], [695, 1.29], [772, 1.17]]}, {"at": "q = (1/3, 1/6, 1/2)", "percent_of_zone": 14.8, "modes_as_cm-1_and_gruneisen_parameter": [[173, 0.07], [174, -0.05], [212, 0.51], [304, 0.46], [397, 0.96], [437, 1.0], [587, 1.5], [600, 1.48], [646, 1.49], [670, 1.5], [715, 1.18], [741, 1.23]]}, {"at": "q = (1/2, 1/3, 1/6)", "percent_of_zone": 14.8, "modes_as_cm-1_and_gruneisen_parameter": [[200, 0.26], [233, 0.59], [240, 0.4], [354, 0.36], [442, 0.84], [474, 0.88], [601, 1.48], [633, 1.5], [645, 1.55], [666, 1.53], [695, 1.22], [728, 1.23]]}, {"at": "q = (1/2, 1/3, 1/2)", "percent_of_zone": 7.4, "modes_as_cm-1_and_gruneisen_parameter": [[205, 0.53], [245, 0.66], [246, 0.43], [378, 0.57], [422, 0.85], [468, 0.86], [613, 1.49], [633, 1.56], [645, 1.44], [675, 1.26], [685, 1.29], [718, 1.39]]}]}, "structure": {"cell": {"a": 3.139, "c": 4.423}, "sites": [["Ga", "1a", 0, 0, 0], ["Al", "1c", 0.5, 0.5, 0.5], ["N", "2g", 0, 0.5, 0.2609]], "relaxed_in": "r²SCAN", "starting_structure": "a calculated one from the Open Quantum Materials Database"}, "ground_state": {"method": "r²SCAN", "program": "dft", "energy_above_hull_meV_per_atom": 16, "magnetic_order": "none"}, "notes_on_the_results": {"notes": ["As a check, a set that samples the zone more coarsely (6 special wavevectors, in supercells of up to 16 atoms) gives a mean coefficient of 3.4 × 10⁻⁶/K and a mean Grüneisen parameter of 0.82, both at 300 K. Along an axis the two sets' coefficients differ by up to 0.4 × 10⁻⁶/K. Both sets were chosen by the learned potentials PET-OMAD and PET-MAD, which give 3.7 and 3.4 × 10⁻⁶/K for the mean coefficient at 300 K, on structures that the potentials relaxed and DFT didn't.", "At 100 K these wavevectors give a mean coefficient of 0.5 × 10⁻⁶/K, which may be far off and isn't counted as a result, since they stand poorly for the lowest modes.", "In the coarser set of wavevectors, the Grüneisen parameters of the groups of modes differ by up to 0.04, and their mean frequencies by up to 1%.", "Modes with a negative Grüneisen parameter cancel under 1% of what the rest adds to the mean coefficient. In the coarser set that share is 1%.", "In DFT the crystal has no imaginary mode at the wavevectors that were calculated for these numbers, near the volume that zero-point motion gives it. It is stable throughout the zone in the learned potentials PET-OMAD, PET-MAD and PET-OMat, on structures that the potentials relaxed and DFT didn't.", "A separate calculation of its harmonic spectrum, by frozen waves, found no imaginary mode at its own wavevectors.", "The remaining notes are on the crystal's structure and ground state.", "Another structure of this formula, one from the Materials Project in space group P3m1, lies 8 meV per atom below the crystal."]}, "run_times": {"this_property": ["The learned potential PET-OMAD, relaxation, and quasi-harmonic phonons in supercells (4-atom unit cell): 69 s on 4 vCPUs (Intel Xeon).", "The learned potential PET-MAD, relaxation, and quasi-harmonic phonons in supercells (4-atom unit cell): 91 s on 4 vCPUs (Intel Xeon).", "The learned potential PET-OMat, relaxation, and quasi-harmonic phonons in supercells (4-atom unit cell): 65 s on 4 vCPUs (Intel Xeon).", "r²SCAN single point, 140 runs: from 5 s (4 atoms, 490 k-points) to 22 s (16 atoms, 100 k-points) on 4 vCPUs (AMD EPYC), summing to 38 min.", "r²SCAN single point, 172 runs (24 atoms): from 6 s (56 k-points) to 13 s (75 k-points) on 16 vCPUs (AMD EPYC), summing to 26 min.", "Together these used 9.8 vCPU-hours."]}}